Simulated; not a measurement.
{"step": "Ni(Cp)* → Ni* + (Cp)*", "covered_by": "Al*, 12 in the cell, or 12.8 a nm²", "abbreviations": {"Cp": "cyclopentadienyl, C5H5"}, "face": "NiAl(110)", "about": "Part of a network of reactions for the thermal atomic layer deposition of NiAl on itself. The slab was cut from the crystal at rev-vdW-DF2's lattice (a = 2.881 Å), and is 6.2 Å thick, with its lowest 50% of atoms held and Al and Ni outermost. In rev-vdW-DF2 it had the lowest surface energy of 8 endings of 5 low-index faces that aren't polar, each in its smallest cell, at chemical potentials midway between those of the film's equilibria with its two neighbouring solids. In rev-vdW-DF2's tests of this slab with Cl, CO and an adatom, a finer k-mesh than the energies' moved an energy of adsorption by up to 0.02 eV (1.2%), a wider cell (where the site was the same) by 0.01 eV (1.1%), and more held layers by 0.04 eV (2.9%), where the percentages are of those energies' mean size.", "method": "Plane-wave PAW DFT in our DFT code. rev-vdW-DF2 made the structures and vibrations, from starts that learned potentials proposed, and r²SCAN+rVV10, optB88-vdW and RPBE are single points on those structures. optB88-vdW is close kin to rev-vdW-DF2, so their agreement shows little. RPBE has no dispersion, so it binds large fragments too weakly, to the slab and to each other. A star marks what is adsorbed. Energies are electronic, with no zero-point energy unless they say so. PET-MAD ran with D3 dispersion. The slab is Al32Ni32, with its lowest 32 atoms held, in a cell of 0.94 nm² by 25 Å, with a dipole correction. Its k-mesh is 2×2 shifted for structures and 3×3 for energies, which are extrapolated from a Gaussian smearing of 0.2 eV. Each energy had a search for lower electronic states. rev-vdW-DF2's also tested for a magnet, and the other methods have spin only where it found one. In a bond or a structure the slab's atoms are marked (s) and the layer's (l), and z is from the slab's highest atom under the layer alone. Atoms count as bonded within 1.22 times the sum of their covalent radii plus 0.1 Å, and hollows of different stacking aren't told apart. Wavenumbers are with the slab held still, so by the reduced mass the stretch of a bond to one of its atoms is too low, by up to about half where that atom is much the lighter. The layer is held still too, so the stretch of a heavy atom's bond to one of its light atoms can be several times too low. The layer serves as the surface. Its atoms stay near their places in the lowest arrangement found in which all touch the slab, and none of the slab's moves by over about 1.8 Å. Each energy is taken against that layer alone. Whatever the equation names is added to the whole layer. Whether such a layer would form, or last at a process's temperature, isn't tested here. Each reactant and product is at its lowest found, in a cell of its own with the whole layer.", "the_layer_alone_in_rev-vdW-DF2": {"copies_by_their_bonds": {"Al to 2 Al and 2 Ni": 8, "Al to 2 Al": 4}, "contacts_of_bonding_length_between_copies": {"Al–Al": 24}}, "search": "The learned potential PET-MAD began 32 scans, and refined the lowest. DFT tried 2 of its lowest paths, and a lower one may exist. Moves between sites are taken to be faster than the step.", "known_errors": ["Against 15 barriers of small molecules on Ru, Rh, Ir and NiAl, derived from measurements (three are those of functionals that match molecular beams, one of them RPBE), the mean absolute error was 0.41 eV (46% of the mean size) in rev-vdW-DF2, 0.50 (55%) in r²SCAN+rVV10, 0.35 (39%) in optB88-vdW and 0.16 (18%) in RPBE. On average rev-vdW-DF2 put the 7 from the gas 0.56 eV (77%) too low, the 5 splittings on the surface 0.29 eV (31%) too low and the 3 recombinations 0.28 eV (22%) too high. In rev-vdW-DF2, 29 differences between them of over 0.2 eV (0.87 on average) were 58% off, and 86% had the right sign. So rev-vdW-DF2 missed our pass mark (0.2 eV and 25%, with differences under 50% off and 85% right in sign). RPBE met it. Trends between faces are barely tested. No measured case had a halogen, a precursor or a large ligand, or was on Mo or a silicide.", "In all 26 whole reactions that were checked against tabulated enthalpies (of metal halides, carbonyls and RuO₄), all four methods put the way from the gaseous precursor to the film too far uphill, by a mean 1.6 to 1.9 eV a molecule (47% to 57% of the mean size). Their spread doesn't show this error, and how it's shared among the steps is unknown.", "That check is of clean faces. Among spectators only two values were checked, water's binding among O on Ru and CO's barrier to burning among O on Rh (with 0.44 of a layer, against the measured 0.5), and the mean absolute error was 0.18 eV (20% of the mean size) in rev-vdW-DF2, 0.33 (37%) in r²SCAN+rVV10, 0.18 (21%) in optB88-vdW and 0.27 (30%) in RPBE. These are too few for a pass.", "A lower arrangement may exist. A fragment that is no step's reactant has seldom had such a start.", "Of 161 random states and tops on covered faces, a search twice as long from another seed found one lower by over 0.1 eV for 29 (18%), by 1.12 eV at most, and only a higher one for 25. It found one for 1 of the 2 that had none.", "In 14 random cases with no spin in the narrower cells, VASP's r²SCAN+rVV10 gave the saddles' heights over their two ends within 0.008 eV of this program's on average (1.0% of their mean size), and 0.04 eV at worst."], "outcome": "The top is a saddle that was converged on DFT's forces, with a negative curvature along its mode. DFT relaxations from its two sides gave the structures before and after it. Those could stop at 0.05 eV/Å, so either may be a shelf and no true minimum. The saddle's mode hardly changes the reacting Ni–C distance, so it's mainly another motion, such as a turn, a slide or an approach to the slab.", "top_above_the_reactants_eV": {"covered": {"rev-vdW-DF2": 0.99, "r²SCAN+rVV10": 1.25, "optB88-vdW": 0.97, "RPBE": 1.02, "range": "0.28 eV, 26% of their mean size (0.28 eV without RPBE)"}, "clean": {"rev-vdW-DF2": 1.74, "r²SCAN+rVV10": 1.93, "optB88-vdW": 1.74, "RPBE": 2.07}}, "top_above_the_products_eV": {"covered": {"rev-vdW-DF2": 1.14, "r²SCAN+rVV10": 1.28, "optB88-vdW": 1.1, "RPBE": 1.4, "range": "0.30 eV, 24% of their mean size (0.18 eV without RPBE)"}, "clean": {"rev-vdW-DF2": 0.35, "r²SCAN+rVV10": 0.45, "optB88-vdW": 0.27, "RPBE": 0.27}}, "reaction_energy_eV": {"covered": {"rev-vdW-DF2": -0.15, "r²SCAN+rVV10": -0.03, "optB88-vdW": -0.13, "RPBE": -0.39, "range": "0.36 eV, 206% of their mean size (0.12 eV without RPBE)", "signs": "too near zero to tell"}, "clean": {"rev-vdW-DF2": 1.39, "r²SCAN+rVV10": 1.48, "optB88-vdW": 1.47, "RPBE": 1.8}}, "rise_of_the_top_from_the_clean_face_eV": {"rev-vdW-DF2": -1.48, "r²SCAN+rVV10": -1.51, "optB88-vdW": -1.49, "RPBE": -1.91, "range": "0.43 eV, 27% of their mean size (0.03 eV without RPBE)", "signs": "agree"}, "rates": {"about": "By transition-state theory, at kT/h over the highest in free energy of the top and the two sides, with no tunnelling, diffusion or count of equivalent paths. Where two fragments meet, a constant is per site, and is to be multiplied by both coverages. The adsorbate's atoms vibrate harmonically on a rigid slab, with imaginary modes and those under 50 cm⁻¹ raised to that, which understates the entropy of what is loosely bound. They leave out the layer's own vibrations and the entropy of its arrangements.", "°C": [200, 300, 400], "forward": {"rev-vdW-DF2_zero_point_change_to_the_top_eV": -0.06, "rev-vdW-DF2_prefactor_over_the_top_at_300_°C_per_s": "9.9e+12", "log10_rate_constant_per_s": {"rev-vdW-DF2": [3.0, 4.8, 6.1], "r²SCAN+rVV10": [0.2, 2.5, 4.1], "optB88-vdW": [3.2, 5.0, 6.2], "RPBE": [2.7, 4.6, 5.9], "range": [3.0, 2.5, 2.1], "range_without_RPBE": [3.0, 2.5, 2.1]}}, "backward": {"rev-vdW-DF2_zero_point_change_to_the_top_eV": -0.04, "rev-vdW-DF2_prefactor_over_the_top_at_300_°C_per_s": "2.1e+12", "log10_rate_constant_per_s": {"rev-vdW-DF2": [0.6, 2.7, 4.1], "r²SCAN+rVV10": [-0.9, 1.4, 3.0], "optB88-vdW": [1.0, 3.0, 4.4], "RPBE": [-2.2, 0.4, 2.2], "range": [3.2, 2.6, 2.2], "range_without_RPBE": [1.9, 1.6, 1.4]}}}, "in_rev-vdW-DF2": {"apart": {"Ni(Cp)*": "Ni to 4 Al", "Ni*": "Ni to 8 Al", "(Cp)*": "C to 1 Al (×5)"}, "along_the_path": {"before": {"eV_against_the_top_on_the_structures_mesh": -0.26, "parting_Ni1–C2_Å": 2.13, "bonded": "Ni to 3 Al"}, "top": {"eV_against_the_top_on_the_structures_mesh": 0.0, "parting_Ni1–C2_Å": 2.14, "bonded": "Ni to 5 Al; C to 1 Al"}, "after": {"eV_against_the_top_on_the_structures_mesh": -1.15, "parting_Ni1–C2_Å": 3.78, "bonded": "Ni to 8 Al; C to 1 Al (×5)"}}, "at_the_top": {"bonds_to_the_slab_Å": {"Ni1–Al(l)": [2.39, 2.5, 2.5, 2.92, 2.93], "C8–Al(l)": [2.38]}, "own_bonds_Å": {"Ni1–C2": 2.14, "Ni1–C4": 2.15, "C2–C4": 1.43, "Ni1–C6": 2.32, "C4–C6": 1.42, "C6–C8": 1.44, "Ni1–C10": 2.31, "C2–C10": 1.42, "C8–C10": 1.44}, "bader_charge_e": -1.37, "bader_charges_e": {"Ni1": -0.93, "C2": -0.11, "C4": -0.11, "C6": -0.09, "C8": -0.32, "C10": -0.09}, "work_function_eV": {"the_layer_alone": 4.4, "with_it": 3.87}, "wavenumbers_cm-1": "80i 53 64 79 100 148 160 174 286 551 563 620 773 779 806 810 856 871 970 980 1033 1041 1090 1232 1295 1326 1396 1400 3075 3123 3126 3137 3146", "structure_Å": "Ni1 0.00 0.00 3.37; C2 -0.18 0.98 5.27; H3 -0.20 2.07 5.30; C4 0.99 0.15 5.27; H5 2.02 0.49 5.30; C6 0.57 -1.20 5.27; H7 1.22 -2.07 5.29; C8 -0.87 -1.25 5.30; H9 -1.47 -2.08 5.67; C10 -1.31 0.13 5.27; H11 -2.35 0.46 5.28; Al(l) -0.39 2.59 2.08; Al(l) -1.37 -1.94 3.08; Al(l) -2.00 0.50 1.96; Al(l) 2.58 0.49 2.07; Al(l) 1.15 -1.72 1.96"}}, "notes": ["The two faces' tops are bound in unlike ways, so their difference includes a change of path."], "notes_on_the_results": {"doubts": ["(Cp)* moves an atom of the slab or the layer by 1.09 Å, so it doesn't simply lie on the face as that was cut."]}, "run_times": ["a search for a fragment's layers with the learned potential PET-MAD (84 atoms): 852 s on 16 vCPUs (AMD EPYC).", "anneals by molecular dynamics, and relaxations with a learned potential, and not DFT (76 atoms): 113 s on one shared H100.", "relaxations with a learned potential, and not DFT (76 atoms): 1 s on one shared H100.", "rev-vdW-DF2 relaxation of a slab in our DFT code, 5 runs (76 atoms): 21 to 61 s each on 16 vCPUs (AMD EPYC).", "rev-vdW-DF2 single point on a slab in our DFT code, with a search for lower electronic states, 4 runs (76 to 87 atoms): 26 to 358 s each on 16 vCPUs (AMD EPYC, Intel Xeon).", "a search for a fragment's poses with the learned potential PET-MAD (87 atoms): 476 s on 16 vCPUs (AMD EPYC).", "a search for a step's saddles with the learned potential PET-MAD (87 atoms): 1,981 s on 16 vCPUs (AMD EPYC).", "rev-vdW-DF2 search for a saddle and its ends in our DFT code, with the learned potential PET-MAD choosing the steps (87 atoms): 1,172 s on 16 vCPUs (Intel Xeon).", "r²SCAN+rVV10 single point on a slab in our DFT code, with a search for lower electronic states, 2 runs (76 to 87 atoms): 98 to 183 s each on 16 vCPUs (AMD EPYC, Intel Xeon).", "optB88-vdW single point on a slab in our DFT code, with a search for lower electronic states, 2 runs (76 to 87 atoms): 43 to 149 s each on 16 vCPUs (Intel Xeon).", "RPBE single point on a slab in our DFT code, with a search for lower electronic states, 2 runs (76 to 87 atoms): 23 to 103 s each on 16 vCPUs (AMD EPYC, Intel Xeon).", "rev-vdW-DF2 force constants of an adsorbate by finite differences in our DFT code, 2 runs (87 atoms): 321 to 743 s each on 16 vCPUs (AMD EPYC, Intel Xeon)."]}